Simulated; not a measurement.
{"step": "ZrBr4* + AlCl2* → AlBrCl2* + ZrBr3*", "face": "D0₂₃-ZrAl₃(110)", "about": "Part of a network of reactions for the thermal atomic layer deposition of ZrAl3 on itself. The slab was cut from the crystal at rev-vdW-DF2's lattice (a = 4.007, c = 17.296 Å), and is 8.6 Å thick, with its lowest 57% of atoms held and Al outermost. In rev-vdW-DF2 it had the lowest surface energy of 26 endings of 5 low-index faces that aren't polar, each in its smallest cell, at chemical potentials midway between those of the film's equilibria with its two neighbouring solids. In rev-vdW-DF2's tests of this slab with Cl, CO and an adatom, a finer k-mesh than the energies' moved an energy of adsorption by up to 0.03 eV (1.9%), a wider cell (where the site was the same) by 0.01 eV (0.7%), and more held layers by 0.05 eV (3.6%), where the percentages are of those energies' mean size. The film is taken to be this form of the crystal, though it may grow in another, or be amorphous.", "method": "Plane-wave PAW DFT in our DFT code. rev-vdW-DF2 made the structures and vibrations, from starts that learned potentials proposed, and r²SCAN+rVV10, optB88-vdW and RPBE are single points on those structures. optB88-vdW is close kin to rev-vdW-DF2, so their agreement shows little, and RPBE has no dispersion, so it binds large fragments too weakly. A star marks what is adsorbed. Each fragment is alone in its cell on a clean face, where a film that grows is crowded and rough. Energies are electronic, with no zero-point energy unless they say so. The slab is Al66Zr18, with its lowest 48 atoms held, in a cell of 1.47 nm² by 25 Å, with a dipole correction. Its k-mesh is 2×2 shifted for structures and 3×3 shifted for energies, which are extrapolated from a Gaussian smearing of 0.2 eV. Each energy had a search for lower electronic states. rev-vdW-DF2's also tested for a magnet, and the other methods have spin only where it found one. Wavenumbers are with the slab held still, so by the reduced mass the stretch of a bond to one of its atoms is too low, by up to about half where that atom is much the lighter. Reactants and products are each at their lowest found, and apart, from runs that aren't among those timed here. For a metal complex that any cycle doses, a whole silane, H2, O2, O3 and N2O, that is only among the forms in which it lands from the gas. Atoms count as bonded within 1.22 times the sum of their covalent radii plus 0.1 Å, and hollows of different stacking aren't told apart.", "search": "The learned potential PET-MAD began 18 scans and 40 guesses with the bonds half made, and refined the lowest, which it also tried at 24 other places. Another learned potential climbed from 32 copies of the lowest tops. DFT tried 4 of the lowest paths, and a lower one may exist. Moves between sites and conformers are taken to be faster than the step. One calculator jumped between all these structures, which is the likely cause of any warning on its trajectory's energy.", "known_errors": ["Against 15 barriers of small molecules on Ru, Rh, Ir and NiAl, derived from measurements (three are those of functionals that match molecular beams, one of them RPBE), the mean absolute error was 0.41 eV (46% of the mean size) in rev-vdW-DF2, 0.50 (55%) in r²SCAN+rVV10, 0.35 (39%) in optB88-vdW and 0.16 (18%) in RPBE. On average rev-vdW-DF2 put the 7 from the gas 0.56 eV (77%) too low, the 5 splittings on the surface 0.29 eV (31%) too low and the 3 recombinations 0.28 eV (22%) too high. In rev-vdW-DF2, 29 differences between them of over 0.2 eV (0.87 on average) were 58% off, and 86% had the right sign. So rev-vdW-DF2 missed our pass mark (0.2 eV and 25%, with differences under 50% off and 85% right in sign). RPBE met it. Trends between faces are barely tested. No measured case had a halogen, a precursor or a large ligand, or was on Mo or a silicide.", "In all 26 whole reactions that were checked against tabulated enthalpies (of metal halides, carbonyls and RuO₄), all four methods put the way from the gaseous precursor to the film too far uphill, by a mean 1.6 to 1.9 eV a molecule (47% to 57% of the mean size). Their spread doesn't show this error, and how it's shared among the steps is unknown.", "A random 162 steps were searched again on PET-MAD alone, about three times as hard and from another seed. In rev-vdW-DF2 its top was over 0.1 eV lower (about 14% of a typical barrier) in 24, and that much higher in 11. Only 10 of the lower ones were converged saddles that lead to the products, and those were at most 0.5 eV lower.", "As a test of the program alone, VASP made r²SCAN+rVV10 single points on the same structures for 1099 steps of smaller fragments without spin. Its barriers differed from our DFT code's by a mean 0.004 eV (0.6% of their mean size), and by at most 0.03."], "outcome": "The top is a saddle that was converged on DFT's forces, with a negative curvature along its mode. DFT relaxations from its two sides gave the structures before and after it. Those could stop at 0.05 eV/Å, so either may be a shelf and no true minimum.", "top_above_the_reactants_eV": {"rev-vdW-DF2": 0.68, "r²SCAN+rVV10": 0.68, "optB88-vdW": 0.66, "RPBE": 0.8, "range": "0.14 eV, 20% of their mean size (0.02 eV without RPBE)"}, "reaction_energy_eV": {"rev-vdW-DF2": 0.4, "r²SCAN+rVV10": 0.44, "optB88-vdW": 0.38, "RPBE": 0.34, "range": "0.10 eV, 26% of their mean size (0.06 eV without RPBE)", "signs": "agree"}, "rates": {"about": "By transition-state theory, at kT/h over the highest in free energy of the top and the two sides, with no tunnelling, diffusion or count of equivalent paths. Where two fragments meet, a constant is per site, and is to be multiplied by both coverages. The adsorbate's atoms vibrate harmonically on a rigid slab, with imaginary modes and those under 50 cm⁻¹ raised to that, which understates the entropy of what is loosely bound.", "°C": [200, 300, 400], "forward": {"rev-vdW-DF2_zero_point_change_to_the_top_eV": -0.01, "rev-vdW-DF2_prefactor_over_the_top_at_300_°C_per_s": "2.4e+12", "log10_rate_constant_per_s": {"rev-vdW-DF2": [5.2, 6.4, 7.3], "r²SCAN+rVV10": [5.2, 6.5, 7.4], "optB88-vdW": [5.4, 6.6, 7.5], "RPBE": [3.9, 5.4, 6.5], "range": [1.5, 1.2, 1.0], "range_without_RPBE": [0.2, 0.2, 0.2]}}, "backward": {"rev-vdW-DF2_zero_point_change_to_the_top_eV": -0.01, "rev-vdW-DF2_prefactor_over_the_top_at_300_°C_per_s": "2.0e+12", "log10_rate_constant_per_s": {"rev-vdW-DF2": [9.3, 9.9, 10.2], "r²SCAN+rVV10": [9.9, 10.3, 10.6], "optB88-vdW": [9.4, 9.9, 10.2], "RPBE": [7.5, 8.3, 8.9], "range": [2.4, 2.0, 1.7], "range_without_RPBE": [0.6, 0.4, 0.4]}}}, "in_rev-vdW-DF2": {"apart": {"ZrBr4*": "Zr to 4 Al and 1 Zr; Br to 1 Al (×4)", "AlCl2*": "Al to 4 Al and 1 Zr; Cl to 1 Al", "AlBrCl2*": "Al to 4 Al and 1 Zr; Cl to 1 Al (×2)", "ZrBr3*": "Zr to 4 Al and 1 Zr; Br to 1 Al (×3)"}, "along_the_path": {"before": {"eV_against_the_top_on_the_structures_mesh": -0.23, "parting_Zr1–Br5_Å": 2.67, "forming_Br5–Al6_Å": 3.34, "bonded": "Zr to 5 Al; Br to 1 Al (×4); Al to 4 Al and 1 Zr; Cl to 1 Al"}, "top": {"eV_against_the_top_on_the_structures_mesh": 0.0, "parting_Zr1–Br5_Å": 3.11, "forming_Br5–Al6_Å": 2.55, "bonded": "Zr to 5 Al; Br to 1 Al (×3); Al to 3 Al and 1 Zr; Cl to 1 Al"}, "after": {"eV_against_the_top_on_the_structures_mesh": -0.21, "parting_Zr1–Br5_Å": 4.73, "forming_Br5–Al6_Å": 2.33, "bonded": "Zr to 5 Al; Br to 1 Al (×2); Al to 4 Al and 1 Zr; Cl to 1 Al (×2)"}}, "at_the_top": {"bonds_to_the_slab_Å": {"Zr1–Al(s)": [2.88, 2.94, 3.05, 3.23, 3.34], "Br2–Al(s)": [2.51], "Br4–Al(s)": [2.65], "Br5–Al(s)": [2.75], "Al6–Al(s)": [2.79, 2.95, 3.07], "Al6–Zr(s)": [2.82], "Cl8–Al(s)": [2.36]}, "own_bonds_Å": {"Zr1–Br2": 2.74, "Zr1–Br3": 2.54, "Zr1–Br4": 2.67, "Zr1–Br5": 3.11, "Br5–Al6": 2.55, "Al6–Cl7": 2.19, "Al6–Cl8": 2.38}, "bader_charge_e": -1.61, "bader_charges_e": {"Zr1": 1.54, "Br2": -0.7, "Br3": -0.57, "Br4": -0.67, "Br5": -0.74, "Al6": 1.2, "Cl7": -0.81, "Cl8": -0.86}, "work_function_eV": {"clean": 4.21, "with_it": 4.77}, "d_band_centre_of_the_bonded_atoms_when_clean_eV": 1.24, "largest_move_of_a_slab_atom_Å": 0.23, "wavenumbers_cm-1": "22i 33 37 42 47 56 66 69 74 81 86 96 112 119 125 143 156 173 181 198 237 248 286 443", "structure_Å": "Zr1 0.00 0.00 1.59; Br2 -0.51 2.58 2.34; Br3 -2.06 -0.79 2.86; Br4 2.42 0.50 2.60; Br5 1.18 -2.69 2.63; Al6 0.90 -4.88 1.35; Cl7 1.90 -6.41 2.55; Cl8 -1.30 -4.98 2.26; Al(s) 0.08 0.26 -1.33; Al(s) 0.63 -2.29 -0.04; Al(s) 2.62 -0.24 0.06; Al(s) -0.52 2.79 -0.16; Al(s) -2.52 0.73 -0.28; Zr(s) 1.07 -4.73 -1.46; Al(s) -1.48 -4.31 0.01; Al(s) 1.70 -7.35 -0.28"}}, "run_times": ["a search for a fragment's poses with the learned potential PET-MAD (89 atoms): 825 s on 16 vCPUs (Intel Xeon).", "a search for a step's saddles with the learned potential PET-MAD (92 atoms): 1,487 s on 16 vCPUs (AMD EPYC).", "rev-vdW-DF2 search for a saddle and its ends in our DFT code, with the learned potential PET-MAD choosing the steps, 2 runs (92 atoms): 648 to 1,486 s each on 16 vCPUs (Intel Xeon).", "rev-vdW-DF2 relaxation of a slab in our DFT code (84 atoms): 34 s on 16 vCPUs (Intel Xeon).", "rev-vdW-DF2 single point on a slab in our DFT code, with a search for lower electronic states, 3 runs (84 to 92 atoms): 63 to 272 s each on 16 vCPUs (AMD EPYC, Intel Xeon).", "r²SCAN+rVV10 single point on a slab in our DFT code, with a search for lower electronic states, 2 runs (84 to 92 atoms): 99 to 258 s each on 16 vCPUs (AMD EPYC, Intel Xeon).", "optB88-vdW single point on a slab in our DFT code, with a search for lower electronic states, 2 runs (84 to 92 atoms): 56 to 72 s each on 16 vCPUs (AMD EPYC).", "RPBE single point on a slab in our DFT code, with a search for lower electronic states, 2 runs (84 to 92 atoms): 27 to 31 s each on 16 vCPUs (AMD EPYC).", "searches for saddles and their ends with a learned potential, and not DFT (92 atoms): 35 s on one shared H100.", "rev-vdW-DF2 force constants of an adsorbate by finite differences in our DFT code, 2 runs (92 atoms): 360 to 848 s each on 16 vCPUs (Intel Xeon)."]}